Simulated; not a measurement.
{"formula": "CsGeCl3", "space_group": "R3m", "property": "relaxed structure and ground state", "method": {"name": "B3LYP", "program": "dft", "in_general": "The crystal is relaxed with density functional theory in a plane-wave PAW code, using B3LYP, a hybrid functional that was fitted to molecules, with a fifth of exact exchange, with spin. DFT starts from a learned potential's guess (PET-MAD or PET-OMat) where that lies near the starting structure, and from the starting structure too where the guess goes far. A few collinear magnetic orders are tried wherever a moment survives, and the relaxation keeps the starting symmetry unless such an order lowers it. All this is at 0 K, for perfectly ordered crystals, without zero-point energy, spin–orbit coupling, a Hubbard U or long-range dispersion forces. Here r²SCAN relaxes each crystal first and searches its magnetic orders. B3LYP then relaxes it again on a coarser k-mesh, and its energy is corrected to the usual mesh by the change that r²SCAN shows between the two. In HSE06, where we tested it, that leaves an error of about 2 meV per atom in an insulator, and up to 20 in a metal. Where both functionals give a crystal no moments and a gap of over 0.15 eV, and r²SCAN shows that the coarser mesh displaces its structure, that is corrected in the same way."}, "values": {"volume_Å3_per_atom": 38.3, "density_g_per_cm3": 2.7, "formation_energy_eV_per_atom": -1.483, "band_gap_eV": 4.02, "least_direct_gap_eV": 4.02, "magnetic_order": "none"}, "structure": {"cell": {"a": 7.691, "c": 11.215}, "sites": [["Cs", "3a", 0, 0, 0], ["Ge", "3a", 0, 0, 0.5223], ["Cl", "9b", 0.1536, 0.8464, 0.4132]], "relaxed_in": "B3LYP", "starting_structure": "a calculated one from the Materials Project", "before_relaxation": {"space_group": "R3m", "cell": {"a": 7.694, "c": 9.535}, "sites": [["Cs", "3a", 0, 0, 0], ["Ge", "3a", 0, 0, 0.4829], ["Cl", "9b", 0.1506, 0.8494, 0.351]]}}, "notes_on_the_results": {"notes": ["Relaxed CsGeCl₃: space group R3m, 5 atoms in the primitive cell, 38.30 Å³ per atom, 2.70 g/cm³", "Neighbours: Cs has 9 Cl (3 at 3.72 and 6 at 3.95 Å). Ge has 3 Cl at 2.38 Å [GeCl₃ trigonal pyramid]. Cl has 1 Ge at 2.38 Å and 3 Cs (1 at 3.72 and 2 at 3.95 Å).", "Formation energy: −1.483 eV per atom, from bcc Cs (space group Im-3m), Ge (space group Fd-3m) and Cl₂ molecules.", "Magnetism: no moments.", "r²SCAN had relaxed the crystal to 32.40 Å³ per atom.", "Band gap (B3LYP): 4.02 eV, direct, at the zone-boundary point k = (0, 0, 1.5). On this structure r²SCAN's gap is 3.07 eV, and direct. Here k is in the reciprocal axes of the conventional cell."]}, "run_times": {"this_calculation": ["r²SCAN single point, 4 runs (5 atoms): from 3 s (32 k-points) to 6 s (256 k-points) on 4 vCPUs (AMD EPYC), summing to 19 s.", "r²SCAN relaxation (5 atoms, 54 k-points, 3 steps): 5 s on 4 vCPUs (AMD EPYC).", "B3LYP relaxation, 2 runs (5 atoms, 32 k-points): 12 s (2 steps) and 32 s (9 steps) on 16 vCPUs (Intel Xeon).", "r²SCAN single point with band energies, 2 runs (5 atoms, 50 k-points): 3 s (bands at 4 k-points) and 7 s (bands at 60 k-points) on 4 vCPUs (AMD EPYC).", "B3LYP single point (5 atoms, 32 k-points): 11 s on 16 vCPUs (Intel Xeon).", "Together these used 17 vCPU-minutes."]}}